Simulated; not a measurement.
{"formula": "InF3", "space_group": "R-3c", "property": "point defect", "of": {"defect": "Zn on In's site"}, "method": {"name": "HSE06 supercell at one k-point, with the atoms held where r²SCAN left them after a search in PBEsol, and corrected for its size", "program": "VASP 6.6.1, with our DFT code for the band gap and the permittivities, and pydefect 0.10.1 for the correction", "known_error": "Only two deep acceptors' levels were checked, which were 0.06 and 0.13 eV deeper than measured; it binds localised holes less deeply than our study in r²SCAN, by up to 2 eV in the widest gaps."}, "notes": ["Charges from +1 to −1 were calculated, in a supercell of 64 atoms whose images lie 10.6 Å apart. There, at one mean-value k-point, away from Γ, VASP relaxed ten defect structures with PBEsol, and then, with r²SCAN, the best at each charge that the defect held. A relaxation stops, often at its first step in the second functional, once it is predicted to gain under 4 meV more in the first or 8 meV in the second, and that gain is counted. One that runs out of steps may have up to 50 meV left. The size correction (after Kumagai and Oba) uses a static permittivity of 5.8 to 6.5 by axis.", "Only the nearest neighbours are listed, so longer bonds may be left out.", "The remaining notes are on the crystal's structure and ground state.", "The gap of a halide in r²SCAN is typically 25 to 35% too narrow, by our tests."], "caution": "Some of these results are doubtful; see the notes after them.", "structure": {"cell": {"a": 5.294, "c": 14.604}, "sites": [["In", "6b", 0, 0, 0], ["F", "18e", 0.3667, 0, 0.25]], "relaxed_in": "r²SCAN", "starting_structure": "a measured one from the Crystallography Open Database"}, "values": {"host_band_gap_eV": 6.45, "stable_charges": [0, -1], "further_charges_may_be_stable": true, "transition_levels": [{"charges": "0/-1", "above_valence_band_eV": 1.67, "below_conduction_band_eV": 4.78}]}, "ground_state": {"method": "r²SCAN", "program": "our DFT code", "energy_above_hull_meV_per_atom": 0, "magnetic_order": "none"}, "notes_on_the_results": {"notes": ["VASP then ran HSE06 on two of the defect's structures and on the perfect cell, with the atoms held. Those are the states that were stable in r²SCAN or might become so, and the hybrid hasn't tested any other charge. The valence-band top is the perfect cell's highest level, moved by r²SCAN's step from its k-point to the true top, and the gap of 6.5 eV is HSE06's by our DFT code.", "As the Fermi level rises through the gap, the defect's charge goes from 0 to −1. (0/−1) lies 1.67 eV above the valence-band top and 4.78 eV below the conduction-band bottom. No positive state was found to be stable in the gap (but no starting structure put a second hole into the first one's distortion).", "Counting from the valence-band top, the study from r²SCAN's energies, in the same gap, has (0/−1) at 3.46 eV. That study's energy at a charge of 0 isn't plain r²SCAN's, whose self-interaction tends to spread a carrier. The trapped hole's energy is taken from its orbital, as calculated in the same structure without that carrier.", "At a charge of −1, it has 6 F at 2.02 Å, where In had 6 F at 2.08 Å. At a charge of 0, with one unpaired electron and 94% of the atoms' spin on one Zn and four F, it has 6 F at 1.88 to 2.03 Å, where In had 6 F at 2.08 Å.", "With self-interaction taken out, the study in r²SCAN traps a hole 3.46 eV from the valence-band top, at a charge of 0. Methods can differ by half an eV or more on such a carrier, even on one structure.", "HSE06 often makes so wide a gap too narrow, by a few tenths of an eV or, in the widest, by over 2 eV, so levels may lie further from one edge or both than is given, and one just inside the true gap may be missed."]}, "run_times": {"this_property": ["Our DFT code, r²SCAN single point (8 atoms, 108 k-points): 9 s on 4 vCPUs (Intel Xeon Platinum 8375C).", "Our DFT code, HSE06 single point with band energies (8 atoms, 50 k-points, bands at 2 k-points): 12 s on 16 vCPUs (AMD EPYC).", "Our DFT code, r²SCAN single point with band energies (8 atoms, 196 k-points, bands at 4 k-points): 7 s on 4 vCPUs (AMD EPYC).", "Our DFT code, r²SCAN DFPT Γ-point phonons, permittivity and Born charges with their ground state (8 atoms, 108 k-points, further k-points of its own for the field's response): 16 s on 16 vCPUs (AMD EPYC).", "pydefect, finite-size charge corrections, 17 runs: 2 to 3 s each on 4 vCPUs, summing to 46 s.", "Its runs, timed or not, include those on the perfect crystal, and the semilocal search for the defect's structures."]}}